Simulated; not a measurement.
{"formula": "CsLiUCl5", "space_group": "C2/c", "property": "refractive index and optical absorption", "method": {"name": "r²SCAN+U by independent particles, moved to HSE06's gap, without excitons, local fields, phonons or spin–orbit coupling", "program": "dft", "known_error": "We have no test on magnets, and in our tests on 54 other crystals with direct gaps over 1.2 eV, it missed the refractive index measured below the gap by 3% on average."}, "notes": ["In a magnet one shift for all transitions is crude, and those within an ion's own shell, which colour many such crystals, are missing. With uranium, spin–orbit coupling could lower the edge by anything from almost nothing to about 1.2 eV, and no value from this spectrum is corrected for that. If p, d or f levels of uranium form a band edge, spin–orbit coupling mixes them, which can brighten a weak or forbidden transition, though not one that parity forbids. r²SCAN+U misplaces the f levels of uranium, so the transitions from or to them are unreliable.", "Spin–orbit coupling, which is left out, splits a partly filled f shell, and may change the gap and this spectrum markedly.", "The onsets share the error of HSE06's gap. We have no test on such magnets, and in our tests on four magnetic dioxides of actinides HSE06 missed the measured gap by 0.3 eV on average.", "The remaining notes are on the crystal's structure and ground state.", "The ground state's moments on uranium are the spins alone, without the orbital moments that spin–orbit coupling brings. The real moments on uranium, and their order, may be quite different, or they may vanish.", "In our tests on UO₂, CeO₂ and CeF₃, the gap in r²SCAN+U was about 1 to 3 eV too narrow (against the measured gaps in Chen and Kaltsoyannis, J. Phys. Chem. C 126, 11426, 2022; Lukens et al., Chemical Science, 2023; and Itoh et al., Journal of Luminescence, 2009).", "With spin–orbit coupling a gap in r²SCAN+U is usually too narrow, so it needn't be nearer the real one than the gap without.", "r²SCAN+U can choose the wrong magnetic order, or give one to a crystal that really has none."], "caution": "The crystal's structure or ground state is in some doubt; see the notes after the results.", "values": {"refractive_index_at_long_wavelengths": 1.65, "electronic_permittivity": 2.73, "refractive_index_at_589_nm": 1.69, "refractive_index_at_589_nm_by_polarisation": {"at 3° from a": 1.68, "along b": 1.69, "nearly perpendicular to the ab plane": 1.7}, "birefringence_at_long_wavelengths": 0.012, "birefringence_at_589_nm": 0.019, "abbe_number": 17, "onset_of_direct_absorption_at_1_per_μm_eV": 3.1, "onset_above_band_gap_eV": 0.02, "onset_of_direct_absorption_at_10_per_μm_eV": 3.18, "direct_absorption_at_589_nm_per_μm": 0, "efficiency_of_an_ideal_solar_cell_0.5_μm_thick_by_direct_absorption_percent": 3.4}, "structure": {"cell": {"a": 9.248, "b": 12.484, "c": 10.362, "beta": 112.81}, "sites": [["Cs", "4e", 0, 0.3476, 0.25], ["Li", "4e", 0, 0.6915, 0.25], ["U", "4a", 0, 0, 0], ["Cl", "4e", 0, 0.0772, 0.25], ["Cl", "8f", 0.1004, 0.2021, 0.6095], ["Cl", "8f", 0.1949, 0.4258, 0.9176]], "relaxed_in": "r²SCAN+U (U = 1 eV on uranium)", "starting_structure": "a calculated one from the Alexandria database"}, "ground_state": {"method": "r²SCAN+U", "program": "dft", "energy_above_hull_meV_per_atom": 41, "magnetic_order": "ferromagnetic", "kind_of_order_is_decided_in_this_method": false}, "notes_on_the_results": {"notes": ["Every transition is moved up by 0.67 eV, which makes the least direct gap 3.10 eV, as in HSE06. That is also its band gap, to within 0.02 eV.", "The transition across r²SCAN+U's least direct gap, at Γ, is weak: its Kane energy 2|p|²/m is 0.26 eV, as a mean over polarisations. That is summed over the 2 transitions within about 0.03 eV of the lowest. No transition at that point up to 3.0 eV higher has a mean Kane energy of 1 eV. But absorption is strong just above that gap, so the transition across the least direct gap doesn't describe the edge.", "The polarisations' onsets lie close together: their spread, from where one reaches 1 per μm to where all do, is 0.04 eV.", "Up to 10 eV, the mean ε₂, smoothed by 0.1 eV, has peaks of 0.84 at 3.2 eV, 0.72 at 3.8 eV and 2.8 at 7.6 eV.", "Sunlight (AM1.5G) offers 1.4 mA/cm² above the band gap of 3.08 eV, of which a film 500 nm thick on a mirror, with no reflection at its front, absorbs 1.3. With only the radiative loss of a perfect absorber with that gap, a film's efficiency would be 3.4%.", "The remaining notes are on the crystal's structure and ground state.", "The magnetic order is undecided, since the lowest states are too close to rank with confidence."]}, "run_times": {"this_property": ["HSE06 single point with band energies (16 atoms, 18 k-points, bands at 5 k-points, spin-polarised): 22 min on 16 vCPUs (Intel Xeon).", "HSE06 single point with band energies (16 atoms, 18 k-points, bands at 5 k-points, spin-polarised): 5.5 min on 32 vCPUs (Intel Xeon).", "PBEsol+U single point, 2 runs (16 atoms, 9 k-points, spin-polarised): 28 s to 4.5 min each on 4 vCPUs (Intel Xeon).", "PBEsol+U search for the lowest filling of the orbitals (16 atoms, 9 k-points, spin-polarised, light settings): 4.0 min on 4 vCPUs (Intel Xeon).", "r²SCAN+U single point with independent-particle optics, 2 runs (16 atoms, 96 k-points, spin-polarised): 2.8 min (1 k-point for the optics, 57 empty bands) and 29 min (118 empty bands, k·p interpolation between the k-points) on 16 vCPUs (Intel Xeon).", "Together these used 18 vCPU-hours."]}}